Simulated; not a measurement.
{"formula": "C2H8Cl2MnN4O2", "space_group": "Iba2", "property": "piezoelectric response", "method": {"name": "r²SCAN+rVV10, from the Berry phases and stresses of strained cells, the Born charges and the vibrations at Γ, at 0 K, with those charges from Berry phases, and with the electronic permittivity in HSE06, in its magnetic order", "program": "dft", "known_error": "In our tests of r²SCAN on three crystals like wurtzite, d₃₃ was 2 to 20% from the measured one, and a soft crystal's coefficients, or those whose electrons' and atoms' parts largely cancel, can be much further off; none of those tests was on a magnet."}, "notes": ["The coefficients are the independent ones of one domain, in Voigt's notation, with x along a and y in the plane of a and b. e is for a held strain, and d for a free crystal. Both change sign in the inverted crystal.", "The remaining notes are on the crystal's structure and ground state.", "Without a U, the gap in r²SCAN+rVV10 of a compound with moments on an open d shell can be several times too narrow.", "r²SCAN+rVV10 can choose the wrong magnetic order, or give one to a crystal that really has none."], "caution": "Some of these results are doubtful; see the notes after them.", "structure": {"cell": {"a": 8.901, "b": 12.64, "c": 7.122}, "sites": [["Mn", "4a", 0, 0, 0.0004], ["C", "8c", 0.0717, 0.2411, 0.0105], ["O", "8c", 0.0207, 0.165, 0.5097], ["N", "8c", 0.0352, 0.3323, 0.0955], ["N", "8c", 0.2034, 0.2344, 0.9213], ["H", "8c", 0.0645, 0.3377, 0.6622], ["H", "8c", 0.1064, 0.3947, 0.0983], ["H", "8c", 0.2294, 0.1629, 0.866], ["H", "8c", 0.2117, 0.2133, 0.4453], ["Cl", "8c", 0.2076, 0.0108, 0.2486]], "relaxed_in": "r²SCAN+rVV10", "starting_structure": "a measured one from the Crystallography Open Database"}, "values": {"largest_longitudinal_e_C_per_m2": 0.16, "largest_longitudinal_d_pC_per_N": null, "largest_shear_d_pC_per_N": null, "size_of_hydrostatic_d_pC_per_N": null, "largest_longitudinal_g_mV_m_per_N": null, "largest_thickness_coupling_k2_percent": 1.5, "largest_shear_thickness_coupling_k2_percent": null, "largest_clamped_film_e31f_C_per_m2": 0.32, "largest_harvesting_figure_GPa": 1.5, "e_C_per_m2": {"e15": 0.03, "e24": -0.09, "e31": 0.2, "e32": -0.25, "e33": 0.01}, "d_pC_per_N": null, "elastic_constants_GPa": {"C11": 36.0, "C12": 27.4, "C13": 8.8, "C22": 49.9, "C23": 8.2, "C33": 31.9, "C44": 6.5, "C55": 4.5, "C66": 18.6}}, "ground_state": {"method": "r²SCAN+rVV10", "program": "dft", "energy_above_hull_meV_per_atom": 25, "magnetic_order": "antiferromagnetic"}, "notes_on_the_results": {"notes": ["Those differ slightly, which adds to the error of any difference between the runs, and can by itself fail a check.", "Perturbation theory here doesn't take r²SCAN with spin, so the electronic permittivity, on which k² and g rest in part, is HSE06's. The field's k-mesh was a little too coarse. So HSE06's response is corrected by half of the change that PBEsol+U shows from that mesh to a converged one, since HSE06's electronic permittivity changed by about that share in our tests. Uncorrected, the mean electronic permittivity is 2.65. In our tests HSE06's electronic permittivity was 5% below the measured one in MnO, and 7 to 25% below PBEsol+U's in four oxides. The H nuclei's zero-point motion is left out, and can change the response greatly where a hydrogen bond is short or a group of atoms turns easily.", "Strain coefficients, for a free crystal, as calculated but too unsure to count: d₁₅ = 7.6, d₂₄ = −13.6, d₃₁ = 16.1, d₃₂ = −13.7 and d₃₃ = −0.7 pC/N.", "The longitudinal e is largest in size along (x, y, z) = (0.00, 0.82, 0.57), at −0.16 C/m². Of that, −0.12 comes from the electrons with the atoms held, and −0.04 from the atoms' shifts.", "A plate's most nearly longitudinal thickness vibration has a coupling k² of up to 1.5%, with the plate's normal along (x, y, z) = (0.00, 0.75, 0.66). Along it, the static permittivity with the cell held is 6.5, and the stiffness against stretching is 33 GPa. A shear thickness vibration's k² is too unsure to count as a result, since a small error in the forces would change it by more than a quarter.", "In a film that its substrate holds in the plane, the transverse coefficient e₃₁,f, which is the charge on its faces for a stretch in the plane, is up to 0.32 C/m² in size, with the film's normal along (x, y, z) = (0.47, 0.00, 0.88). With that normal, e₃₁,f is −0.32 C/m² for a stretch along (x, y, z) = (0.00, 1.00, 0.00), against +0.04 for one across that. Of the −0.32, −0.15 comes from the electrons with the atoms held, and −0.17 from the atoms' shifts, to which the vibration at 160 cm⁻¹ (62% Cl, 14% Mn and 11% N, by kinetic energy) gives −0.41. The harvesting figure e₃₁,f²/ε is up to 1.5 GPa, with the normal along (x, y, z) = (0.52, 0.00, 0.85), where the film's relative permittivity is 8.0.", "The strain coefficients d are too unsure to count one by one, since together they would change by more than a quarter with C₁₁, C₂₂, … C₆₆ each 1 GPa stiffer and the vibrations stiffer by their likely error. Most of that change comes from the vibrations, the lowest of which is at 67 cm⁻¹. So stiffened, the largest longitudinal d would be 7.5 pC/N, a plate's largest voltage coefficient g would be 145 mV m/N and the largest shear coefficient would be 20.6 pC/N. The hydrostatic coefficient is too unsure to count as a result, since a small error in the forces would change it by more than a quarter. The least principal strain coefficient for a field along the polar axis is too unsure to count as a result, since a small error in the forces would change it by more than a quarter.", "Those oversensitive figures came out as follows: the shear k² 4.6%, the largest longitudinal d 10.6 pC/N, a plate's largest g 193.5 mV m/N, the largest shear coefficient 29.7 pC/N, the hydrostatic coefficient 1.7 pC/N and the least principal strain coefficient −13.7 pC/N.", "For comparison, the crystal was relaxed again and calculated wholly in PBEsol, with a U of 3.9 eV on Mn, without dispersion forces. Its volume there is 3.6% larger. Its gap on the k-mesh is then 4.54 eV. That gives a largest longitudinal e of 0.16 C/m² and d of 9.4 pC/N, though a small error in the forces would change that d by more than a quarter. That relaxation, and any run in PBEsol with phonons or Berry phases, count in this record's times, but not in its values.", "The remaining notes are on the crystal's structure and ground state.", "Its volume ends 5% smaller than in the measured structure from which it began. The calculation leaves out thermal and zero-point expansion."]}, "run_times": {"this_property": ["r²SCAN+rVV10 finite-difference Γ-point phonons with their ground state (38 atoms, 32 k-points, spin-polarised): 42 min on 16 vCPUs (Intel Xeon).", "r²SCAN+rVV10 single point with Berry-phase polarisation, 65 runs (38 atoms, 4×4×4 k-mesh, spin-polarised): 16 to 92 s each on 16 vCPUs, summing to 48 min.", "HSE06 single point (38 atoms, 8 k-points, spin-polarised): 74 s on 16 vCPUs (Intel Xeon).", "HSE06 DFPT permittivity and Born charges with their ground state (38 atoms, 8 k-points, spin-polarised): 16 min on 32 vCPUs (Intel Xeon).", "PBEsol+U single point, 2 runs (38 atoms, spin-polarised): 7 s (32 k-points) and 45 s (128 k-points) on 16 vCPUs.", "PBEsol+U single point with band energies, 5 runs (38 atoms, spin-polarised): from 36 s (5×5×5 k-mesh, bands at 48 k-points) to 2.4 min (128 k-points, bands at 78 k-points) on 16 vCPUs (Intel Xeon), summing to 6.9 min.", "PBEsol+U DFPT permittivity and Born charges with their ground state (38 atoms, 8 k-points, spin-polarised): 43 s on 16 vCPUs (AMD EPYC).", "PBEsol+U DFPT permittivity and Born charges with their ground state (38 atoms, 32 k-points, further k-points of its own for the field's response, spin-polarised): 2.1 min on 16 vCPUs (Intel Xeon).", "PBEsol+U relaxation, 2 runs (38 atoms, spin-polarised): 29 s (32 k-points, 12 steps) and 50 s (5×5×5 k-mesh, 2 steps) on 16 vCPUs.", "PBEsol+U DFPT Γ-point phonons, permittivity and Born charges with their ground state (38 atoms, 3×3×3 k-mesh, further k-points of its own for the field's response, spin-polarised): 6.2 min on 16 vCPUs (Intel Xeon).", "PBEsol+U single point with Berry-phase polarisation, 7 runs (38 atoms, 4×4×4 k-mesh, spin-polarised): 21 to 41 s each on 16 vCPUs (Intel Xeon), summing to 3.5 min.", "Together these used 38 vCPU-hours."]}}